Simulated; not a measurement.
{"formula": "Rb2CuNiCl6", "space_group": "I4/mmm", "property": "electric field gradients and quadrupole couplings", "method": {"name": "r²SCAN+U (U = 3 eV on Cu and 2.4 eV on Ni)", "program": "our DFT code", "known_error": "In our tests on 74 crystals, none a known magnet or with a U, 83 quadrupole couplings lay typically 10% from the measured ones, but small ones can be far off, and in four salts with nearly degenerate d orbitals Fe's Mössbauer splittings were mostly 1.6 to 3 times too large."}, "notes": ["The gradients are for atoms at rest. Vzz is the tensor's principal value of largest size. A coupling is the size of eQVzz/h, for the isotope's tabulated quadrupole moment Q (Stone, IAEA, INDC(NDS)-0833, 2021). A site's number counts its element's sites in the structure's order.", "The gradient at Ni is less sure than the known error says. In our repeats of gradients over 0.3 × 10²¹ V/m² that passed our other checks, our DFT code's and VASP's sizes differed by over a quarter at 17 of 48 sites of Ni and 12 of 44 of Ir, against 4% of all others.", "The gradients are those of the magnetic state, whose order, uneven filling of the orbitals or slight distortion can give a site a gradient or an asymmetry that the structure's symmetry forbids. Where it makes a site's atoms differ, the largest is given. An NQR line leaves out the hyperfine field of that order, which would split it.", "The remaining notes are on the crystal's structure and ground state.", "In our tests on five chlorides and bromides, the gap in r²SCAN with a U was up to 1.5 eV too narrow.", "r²SCAN+U can choose the wrong magnetic order, or give one to a crystal that really has none.", "Where Cu is beyond divalent, the gap and the moments can be false: r²SCAN with a U gave both to LaCuO₃, whose films are paramagnetic metals (Wang et al., arXiv:2504.07369, 2025)."], "caution": "The crystal's structure or ground state is in some doubt; see the notes after the results.", "values": {"sites": {"Rb": {"Vzz_1e21_V_per_m2": 0.71, "asymmetry": 0.0, "isotope": "87Rb", "quadrupole_coupling_size_MHz": 2.28, "highest_NQR_line_MHz": 1.14}, "Cu": {"Vzz_1e21_V_per_m2": -12.8, "asymmetry": 0.0, "Vzz_axis": "along c", "isotope": "63Cu", "quadrupole_coupling_size_MHz": 68.3, "highest_NQR_line_MHz": 34.1}, "Ni": {"Vzz_1e21_V_per_m2": -9.01, "asymmetry": 0.0, "isotope": "61Ni", "quadrupole_coupling_size_MHz": 35.3, "highest_NQR_line_MHz": 17.6}, "Cl1": {"Vzz_1e21_V_per_m2": 13.6, "asymmetry": 0.0, "isotope": "35Cl", "quadrupole_coupling_size_MHz": 26.9, "highest_NQR_line_MHz": 13.5}, "Cl2": {"Vzz_1e21_V_per_m2": 19.4, "asymmetry": 0.08, "isotope": "35Cl", "quadrupole_coupling_size_MHz": 38.3, "highest_NQR_line_MHz": 19.2}}}, "structure": {"cell": {"a": 6.799, "c": 10.349}, "sites": [["Rb", "4d", 0, 0.5, 0.25], ["Cu", "2a", 0, 0, 0], ["Ni", "2b", 0, 0, 0.5], ["Cl", "4e", 0, 0, 0.2779], ["Cl", "8h", 0.2402, 0.2402, 0]], "relaxed_in": "r²SCAN+U (U = 3 eV on Cu and 2.4 eV on Ni)", "starting_structure": "a calculated one from the Alexandria database"}, "ground_state": {"method": "r²SCAN+U", "program": "our DFT code", "energy_above_hull_meV_per_atom": 35, "magnetic_order": "antiferromagnetic"}, "notes_on_the_results": {"notes": ["By Löwdin's projections, Cu's d orbitals hold 9.46 electrons, and dxy + dx²−y² − (dxz + dyz)/2 − dz² is −0.48, with z along the axis of Vzz. These counts move charge from anions to cations, so they compare only between sites with like neighbours, and to about 0.03 electron. A positive imbalance makes Vzz more positive, but uneven p orbitals, which aren't counted, often outweigh it.", "The remaining notes are on the crystal's structure and ground state.", "The crystal's relaxation moved far from the starting structure.", "Against the structure on which the magnetic orders were first compared, the lowest one's relaxation strains the crystal by up to 4.5% and shifts atoms by up to 0.19 Å.", "The electrons with a U may settle in several states, and this is the lowest that a search found in this cell."]}, "run_times": {"this_property": ["Our DFT code, r²SCAN+U single point with electric field gradients (20 atoms, 192 k-points, spin-polarised): 42 s on 16 vCPUs (Intel Xeon).", "Our DFT code, r²SCAN+U single point (20 atoms, 192 k-points, spin-polarised): 63 s on 16 vCPUs (Intel Xeon).", "Together these used 28 vCPU-minutes."]}}